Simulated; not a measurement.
{"material": "Mg(0001) on W-ended W₂B(001) (CuAl₂ structure)", "family": "metal films on borides", "design": {"metal": "Mg(0001)", "substrate": "W2B(001):W"}, "interface": "Mg(0001) on W-ended W₂B(001) (CuAl₂ structure)", "metal_structure": "hcp", "model": "A clean film on a clean face, at 0 K. It is strained to a common cell with at least six of its atoms to a layer, and never to a smaller one or a multiple of that, even where the two lattices match, so it usually meets the face at many different sites. The work of adhesion is the work to part them, or twice the metal's surface energy if that is less. The contact angle follows from it by the Young–Dupré equation.", "method": "r²SCAN+rVV10 with PAW at 450 eV, in the DFT code. The learned potential PET-MAD searched for the face's reconstruction and the film's placing, and DFT relaxed the lowest that it found, with the ceramic's lower half held and the film's outer layers rigid. There is no dipole correction. Each material's crystal and surface energy, and an insulator's band edges, were calculated once beforehand, and aren't among this design's timed runs.", "check_against_measurements": {"summary": "The work of adhesion was compared with published wetting, mostly read at second hand (Samsonov 1973, Passerone 2006 and 2007, and others). Nearly all is of liquid drops, whose works were divided by 0.78, the median ratio of the liquids' measured tensions to the calculated surface energies. On 18 pairs, changes were 1.21 J/m² off, against 1.36 for predicting none. All 18 were calculated to wet fully, though 13 were measured at over 90°, perhaps on oxidised faces. Each value is then twice the metal's surface energy, whatever the substrate. With one disputed pair, Cu on TiB₂, the method is no better than predicting no change. The height is unchecked. Those pairs are all on TiB₂, ZrB₂ and HfB₂, so the other borides are unchecked, as are films of Sb, Bi and compounds.", "properties": {"work of adhesion": {"bar": "missed, with an error in a change of 1.21 J/m² where at most 0.45 was allowed, and 55% of signs right where 80% were needed", "least_change_taken_as_resolved": "1.3 J/m²"}}}, "known_limit": "The work to part is the strained film's, while the metal's surface energy is the unstrained one. The contact angle, the cap on the work of adhesion and any interface energy therefore mix the two, and may be biased where the strain changes the film's area by over 5%, as it does in this cell. The size of that bias wasn't calculated.", "warnings": ["This face's ending names its highest atoms, or an ionic crystal's highest cation, which needn't make up its whole outer plane."], "work_of_adhesion_J_per_m2": 1.33, "work_to_part_J_per_m2": 2.83, "work_to_part_before_sides_relax_J_per_m2": 3.06, "work_to_part_by_PET_MAD_J_per_m2": 2.78, "contact_angle_degrees": 0, "metal_surface_energy_J_per_m2": 0.66, "ceramic_surface_energy_mean_of_both_faces_J_per_m2": 3.58, "first_layer_above_highest_ceramic_atom_angstrom": 2.38, "first_layer_to_nearest_ceramic_atom": {"Mg–W": {"least_angstrom": 2.81, "mean_angstrom": 2.87}, "Mg–B": {"least_angstrom": 3.49, "mean_angstrom": 3.93}}, "in_the_top_angstrom_of_a_cell_of_the_bare_face": "4 W and 1 B", "area_angstrom2": 92.4, "film_principal_strains": [0.0461, 0.0066], "angle_as_laid_between_film_shortest_in_plane_bond_and_face_shortest_repeat_degrees": 0.0, "k_mesh": [5, 2, 1], "crystals": ["W₂B is indexed in I4/mcm, with a = 5.551 Å, c = 4.748 Å, as DFT relaxed it. It started from the Crystallography Open Database's entry 1511333, which PET-MAD relaxed first."], "structure_relaxed_by_PET_MAD": {"cell_angstrom": [[5.551, 0.0, 0.0], [0.0, 16.652, 0.0], [0.0, 0.0, 28.962]], "elements": ["W", "W", "W", "W", "W", "W", "W", "W", "W", "W", "W", "W", "B", "B", "B", "B", "B", "B", "W", "W", "W", "W", "W", "W", "W", "W", "W", "W", "W", "W", "B", "B", "B", "B", "B", "B", "W", "W", "W", "W", "W", "W", "W", "W", "W", "W", "W", "W", "B", "B", "B", "B", "B", "B", "W", "W", "W", "W", "W", "W", "W", "W", "W", "W", "W", "W", "B", "B", "B", "B", "B", "B", "Mg", "Mg", "Mg", "Mg", "Mg", "Mg", "Mg", "Mg", "Mg", "Mg", "Mg", "Mg", "Mg", "Mg", "Mg", "Mg", "Mg", "Mg", "Mg", "Mg", "Mg", "Mg", "Mg", "Mg", "Mg", "Mg", "Mg", "Mg", "Mg", "Mg", "Mg", "Mg", "Mg", "Mg", "Mg", "Mg", "Mg", "Mg", "Mg", "Mg"], "positions_angstrom": [[4.539, 14.887, 13.348], [4.39, 3.642, 13.362], [4.53, 9.128, 13.345], [1.059, 12.852, 13.36], [1.032, 1.955, 13.359], [1.145, 7.449, 13.336], [1.669, 15.602, 13.33], [1.808, 4.517, 13.342], [1.973, 10.13, 13.324], [3.865, 12.168, 13.339], [3.596, 0.944, 13.323], [3.709, 6.586, 13.34], [2.78, 13.885, 12.208], [2.748, 2.763, 11.99], [2.8, 8.334, 11.965], [-0.039, 16.715, 12.267], [-0.012, 5.548, 12.398], [0.043, 11.028, 12.333], [1.838, 12.042, 10.989], [1.804, 0.92, 10.978], [1.814, 6.462, 10.981], [3.708, 15.707, 10.985], [3.736, 4.637, 10.994], [3.758, 10.192, 10.984], [4.625, 12.928, 10.987], [4.614, 1.814, 10.983], [4.66, 7.346, 10.986], [0.928, 14.815, 10.98], [0.886, 3.755, 10.992], [0.93, 9.299, 10.982], [-0.012, -0.016, 9.766], [-0.0, 5.549, 9.724], [0.014, 11.117, 9.742], [2.777, 13.871, 9.791], [2.76, 2.782, 9.899], [2.791, 8.322, 9.911], [4.608, 14.82, 8.586], [4.608, 3.718, 8.586], [4.608, 9.269, 8.586], [0.943, 12.934, 8.586], [0.943, 1.833, 8.586], [0.943, 7.384, 8.586], [1.833, 15.71, 8.586], [1.833, 4.608, 8.586], [1.833, 10.159, 8.586], [3.718, 12.044, 8.586], [3.718, 0.943, 8.586], [3.718, 6.494, 8.586], [2.775, 13.877, 7.439], [2.775, 2.775, 7.439], [2.775, 8.326, 7.439], [0.0, 0.0, 7.448], [0.0, 5.551, 7.448], [0.0, 11.102, 7.448], [1.818, 12.063, 6.24], [1.818, 0.961, 6.24], [1.818, 6.512, 6.24], [3.733, 15.691, 6.24], [3.733, 4.589, 6.24], [3.733, 10.14, 6.24], [4.59, 12.92, 6.24], [4.59, 1.819, 6.24], [4.59, 7.369, 6.24], [0.961, 14.834, 6.24], [0.961, 3.732, 6.24], [0.961, 9.283, 6.24], [0.0, 16.652, 5.51], [0.0, 5.55, 5.51], [0.0, 11.101, 5.51], [2.776, 13.877, 5.5], [2.776, 2.775, 5.5], [2.776, 8.326, 5.5], [5.613, 17.032, 15.6], [8.498, 15.584, 15.815], [5.75, 20.397, 15.832], [8.42, 18.978, 15.718], [5.388, 23.864, 15.817], [8.38, 22.137, 15.809], [5.516, 27.321, 15.579], [8.265, 25.306, 15.698], [5.553, 30.482, 15.78], [8.173, 28.71, 15.828], [6.511, 18.755, 18.322], [9.293, 17.173, 18.324], [6.458, 22.15, 18.342], [9.261, 20.472, 18.346], [6.447, 25.505, 18.297], [9.21, 23.807, 18.364], [6.423, 28.788, 18.342], [9.236, 27.092, 18.29], [6.471, 15.48, 18.314], [9.218, 30.45, 18.337], [5.605, 17.138, 20.899], [8.38, 15.473, 20.899], [5.605, 20.469, 20.899], [8.38, 18.804, 20.899], [5.605, 23.799, 20.899], [8.38, 22.134, 20.899], [5.605, 27.13, 20.899], [8.38, 25.465, 20.899], [5.605, 30.46, 20.899], [8.38, 28.795, 20.899], [6.53, 18.804, 23.462], [9.305, 17.138, 23.462], [6.53, 22.134, 23.462], [9.305, 20.469, 23.462], [6.53, 25.464, 23.462], [9.305, 23.799, 23.462], [6.53, 28.795, 23.462], [9.305, 27.13, 23.462], [6.53, 15.473, 23.462], [9.305, 30.46, 23.462]]}, "structure_relaxed_by_DFT": {"cell_angstrom": [[5.551, 0.0, 0.0], [0.0, 16.652, 0.0], [0.0, 0.0, 28.962]], "elements": ["W", "W", "W", "W", "W", "W", "W", "W", "W", "W", "W", "W", "B", "B", "B", "B", "B", "B", "W", "W", "W", "W", "W", "W", "W", "W", "W", "W", "W", "W", "B", "B", "B", "B", "B", "B", "W", "W", "W", "W", "W", "W", "W", "W", "W", "W", "W", "W", "B", "B", "B", "B", "B", "B", "W", "W", "W", "W", "W", "W", "W", "W", "W", "W", "W", "W", "B", "B", "B", "B", "B", "B", "Mg", "Mg", "Mg", "Mg", "Mg", "Mg", "Mg", "Mg", "Mg", "Mg", "Mg", "Mg", "Mg", "Mg", "Mg", "Mg", "Mg", "Mg", "Mg", "Mg", "Mg", "Mg", "Mg", "Mg", "Mg", "Mg", "Mg", "Mg", "Mg", "Mg", "Mg", "Mg", "Mg", "Mg", "Mg", "Mg", "Mg", "Mg", "Mg", "Mg"], "positions_angstrom": [[4.464, 14.891, 13.336], [4.323, 3.694, 13.343], [4.424, 9.202, 13.337], [1.086, 12.839, 13.341], [1.134, 1.901, 13.36], [1.206, 7.42, 13.309], [1.588, 15.674, 13.303], [1.7, 4.554, 13.317], [1.869, 10.18, 13.284], [3.953, 12.088, 13.283], [3.718, 0.9, 13.299], [3.814, 6.562, 13.31], [2.769, 13.878, 12.215], [2.749, 2.764, 12.01], [2.804, 8.335, 11.981], [-0.046, 16.687, 12.128], [-0.013, 5.554, 12.249], [0.056, 11.058, 12.15], [1.869, 12.067, 10.967], [1.808, 0.941, 10.974], [1.82, 6.486, 10.968], [3.68, 15.684, 10.97], [3.721, 4.613, 10.979], [3.752, 10.164, 10.966], [4.614, 12.93, 10.964], [4.609, 1.814, 10.978], [4.659, 7.351, 10.963], [0.936, 14.822, 10.973], [0.891, 3.75, 10.972], [0.94, 9.29, 10.97], [-0.014, -0.009, 9.795], [-0.003, 5.548, 9.736], [0.017, 11.112, 9.78], [2.774, 13.877, 9.757], [2.76, 2.778, 9.847], [2.79, 8.323, 9.849], [4.608, 14.82, 8.586], [4.608, 3.718, 8.586], [4.608, 9.269, 8.586], [0.943, 12.934, 8.586], [0.943, 1.833, 8.586], [0.943, 7.384, 8.586], [1.833, 15.71, 8.586], [1.833, 4.608, 8.586], [1.833, 10.159, 8.586], [3.718, 12.044, 8.586], [3.718, 0.943, 8.586], [3.718, 6.494, 8.586], [2.775, 13.877, 7.439], [2.775, 2.775, 7.439], [2.775, 8.326, 7.439], [0.0, 0.0, 7.448], [0.0, 5.551, 7.448], [0.0, 11.102, 7.448], [1.818, 12.063, 6.24], [1.818, 0.961, 6.24], [1.818, 6.512, 6.24], [3.733, 15.691, 6.24], [3.733, 4.589, 6.24], [3.733, 10.14, 6.24], [4.59, 12.92, 6.24], [4.59, 1.819, 6.24], [4.59, 7.369, 6.24], [0.961, 14.834, 6.24], [0.961, 3.732, 6.24], [0.961, 9.283, 6.24], [0.0, 16.652, 5.51], [0.0, 5.55, 5.51], [0.0, 11.101, 5.51], [2.776, 13.877, 5.5], [2.776, 2.775, 5.5], [2.776, 8.326, 5.5], [5.62, 17.04, 15.637], [8.467, 15.585, 15.803], [5.742, 20.383, 15.804], [8.45, 18.956, 15.713], [5.441, 23.799, 15.792], [8.385, 22.124, 15.774], [5.542, 27.314, 15.616], [8.27, 25.303, 15.684], [5.574, 30.505, 15.777], [8.228, 28.743, 15.792], [6.549, 18.763, 18.315], [9.326, 17.175, 18.32], [6.504, 22.143, 18.327], [9.303, 20.483, 18.326], [6.479, 25.5, 18.292], [9.25, 23.802, 18.346], [6.467, 28.8, 18.334], [9.264, 27.106, 18.288], [6.51, 15.478, 18.316], [9.26, 30.452, 18.323], [5.637, 17.142, 20.882], [8.412, 15.477, 20.882], [5.637, 20.472, 20.882], [8.412, 18.807, 20.882], [5.637, 23.803, 20.882], [8.412, 22.138, 20.882], [5.637, 27.133, 20.882], [8.412, 25.468, 20.882], [5.637, 30.464, 20.882], [8.412, 28.798, 20.882], [6.562, 18.807, 23.444], [9.337, 17.142, 23.444], [6.562, 22.138, 23.444], [9.337, 20.472, 23.444], [6.562, 25.468, 23.444], [9.337, 23.803, 23.444], [6.562, 28.798, 23.444], [9.337, 27.133, 23.444], [6.562, 15.476, 23.444], [9.337, 30.464, 23.444]]}, "work_of_adhesion_is_capped": "The calculated work to part is larger than the metal's own work of cohesion, so the work of adhesion is the latter. The work to part is the interface's, and a margin of under about 0.1 J/m² doesn't settle which would break first.", "run_times": ["search of a film's placings with PET-MAD (112 atoms): 72 s on 16 vCPUs (AMD EPYC).", "r²SCAN+rVV10 relaxation of a slab, 5 runs (40 to 112 atoms): 20 to 658 s each on 16 vCPUs (AMD EPYC)."]}